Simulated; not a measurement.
{"molecule": "Ta(NtBu)(NMe2)3", "what": "How (tert-butylimido)tris(dimethylamido)tantalum ionises, takes up an electron and breaks into ions, in the gas", "formula": "C10H27N4Ta", "ligands": {"NtBu": "tert-butylimido", "NMe2": "dimethylamido"}, "about": "Each species is calculated as one molecule in vacuum, in its lowest form found. Molecules are chosen to fill series, and some have never been made.", "series": ["The ions of Ta(NtBu)X3, in the gas", "The ions of Ta(NtBu)(NMe2)ₙ, in the gas", "Ions by the loss of NtBu from Ta(NtBu)X3, in the gas", "Ions by the loss of NtBu from Ta(NtBu)(NMe2)ₙ, in the gas", "Ions by the loss of X from Ta(NtBu)X3, in the gas", "Ions by the loss of NMe2 from Ta(NtBu)(NMe2)ₙ, in the gas"], "method": {"program": "PySCF 2.15.1, with density fitting. Our own code converges most of its orbitals, by direct minimisation, moves the atoms, and does some of its sums in a faster order.", "structures": "Relaxed in ωB97X-D3(BJ) and def2-TZVP (def2-SVP on C and H past 12 atoms), with core potentials beyond Kr, and with diffuse s and p functions for an anion. Differences of its forces gave the harmonic vibrations. Hirshfeld's charges and spins rest on spherical, spin-restricted Hartree–Fock atoms in their ground configurations, with fractional fillings.", "search": "A neutral's shapes, conformers and spins were searched with the learned potential OrbMol-v2, and then with DFT. Each ion was relaxed in its likely spins, first in def2-SVP, from the neutral's structure, from forms that the potential proposed and, with up to 8 atoms, from stretched and bent ones. NMe2⁺ also started with a hydrogen moved on to the radical's N, O or S. An ion is given in the lowest form that any start reached, even if its bonds changed. Other isomers weren't searched for, and may lie lower.", "energies": "Differences of single points on those structures, with all electrons and scalar relativity (X2C), in x2c-TZVPPall with diffuse s, p and d functions (on H, x2c-TZVPall with a diffuse s). Each electronic state is the lowest found in ωB97X-D3(BJ), and the other methods start from it. Open shells are unrestricted, and so is a singlet where that was found to lower it. The main method is ωB97M-V, whose VV10 term is added after convergence, and B2GP-PLYP is a double hybrid. Each species has the spin that is lowest in ωB97M-V, unless all three other functionals put another lower. PBE0, and r²SCAN more so, tend to spread a hole or an extra electron too widely, which makes such ions too stable. An anion counts only if it holds its electron, in ωB97M-V and at its own structure, since the energy of one that doesn't depends on the basis.", "shared_terms": "Every method's value includes the same spin–orbit shift, from two-component X2C with Boettger's screening, in a split-valence basis, with 30% exact and 70% non-collinear Slater exchange, whose spin part is scaled where a transition metal's spin would otherwise change. In tests that scaling itself lowered a state by up to 0.14 eV (2% of an ionisation energy), and which states had it isn't recorded. The shift can also miss much of a degenerate level's lowering, which matters most in small radicals of heavy metals. Adiabatic values and thresholds are for 0 K, with the same unscaled zero-point energies. Vertical ones have none. An affinity is positive where the anion lies below the neutral.", "neutrals_whose_search_was_refined_in_PBE0-D3(BJ)_in_dft": ["Ta(NtBu)(NMe2)3", "Ta(NMe2)3", "Ta(NtBu)(NMe2)2", "NMe2"]}, "checks_against_measurements": ["On 24 measured vertical ionisation energies of transition metals' compounds (d⁰ and d¹⁰ halides and oxides, metallocenes and two carbonyls), ωB97M-V is off by a mean of 0.22 eV (2.3%), which passes the limit of 5% that was set beforehand, as do its trends. It had no case like this one, so this counts as unchecked.", "On 23 measured adiabatic ionisation energies of transition metals' compounds (small oxides, carbonyls, Cp compounds and three monofluorides), ωB97M-V is off by a mean of 0.22 eV (2.9%), which passes the limit of 5% that was set beforehand, as do its trends. It had no case like this one, so this counts as unchecked.", "On 36 measured adiabatic electron affinities of transition metals' compounds (mostly oxides and carbonyls, with only two halides), ωB97M-V is off by a mean of 0.20 eV (9.8%), which passes the limit of 12% that was set beforehand, as do its trends. It had no case like this one, so this counts as unchecked.", "On 14 measured vertical detachment energies (two thirds of them of metal halides' closed-shell anions), ωB97M-V is off by a mean of 0.13 eV (2.7%), but that is too few to judge. It gave no value for 1 more. Its mean signed error is -2.0%, and its largest is 0.22 eV. Its differences between related molecules are 17% off, and 5 of the 5 that are clearly not zero have the right sign. The other methods' mean errors are PBE0-D3(BJ) 11.1% on 14, r²SCAN-D4 15.0% on 14, B2GP-PLYP-D3(BJ) 5.4% on 14, CCSD(T) 1.2% on 14.", "On 16 measured thresholds of dissociative ionisation (of halomethanes, three hydrides and three carbonyls), ωB97M-V is off by a mean of 0.25 eV (2.1%), which passes the limit of 3% that was set beforehand, as do its trends. It had no case like this one, so this counts as unchecked.", "Vertical affinities and the other thresholds have no check of their own."], "check_of_the_search": "120 of these molecules, of up to 25 atoms, were drawn at random and calculated again from other starts, with twice the search. Of 63 main-group ones, 59 kept their ionisation energies and adiabatic affinity within 0.05 eV (about 0.5% of an ionisation energy), and in 1 a value changed by over 0.2 eV or only one search found the ion. Of 57 with a transition metal, 54 kept their ionisation energies and adiabatic affinity within 0.05 eV (about 0.5% of an ionisation energy), and in none a value changed by over 0.2 eV or only one search found the ion.", "check_in_a_second_code": "Psi4 1.11 repeated ωB97M-V's single points for 56 small molecules drawn at random, from its own first guess and with no search for the electronic state. Of 99 adiabatic ionisation energies and affinities, 88 agree within 0.02 eV (about 0.2% of an ionisation energy, or 1% of an affinity), and 9 differ by over 0.1 eV. In 8 of those Psi4's total energies are the higher, as they would be if it stopped in a higher state. The median difference is 0.3 meV. ", "doubts": ["Some of these results are doubtful; see the notes after them."], "ionisation": {"vertical_ionisation_energy": {"eV": {"ωB97M-V": 7.42, "PBE0-D3(BJ)": 6.96, "r²SCAN-D4": 6.69, "B2GP-PLYP-D3(BJ)": 7.13}, "agreement": "They agree on its sign, and span 0.73 eV (10% of ωB97M-V's).", "of_which_eV": {"spin–orbit": 0.0}}, "adiabatic_ionisation_energy": {"eV": {"ωB97M-V": 7.1, "PBE0-D3(BJ)": 6.81, "r²SCAN-D4": 6.63, "B2GP-PLYP-D3(BJ)": 7.11}, "agreement": "They agree on its sign, and span 0.48 eV (7% of ωB97M-V's).", "of_which_eV": {"zero-point": 0.0, "spin–orbit": 0.0}}, "the_ion's_relaxation_from_the_neutral's_structure_in_ωB97M-V_eV": -0.32, "the_orbital_that_is_emptied_in_ωB97M-V": {"percent_on": {"N 2p": 78, "H 1s": 17}, "rms_radius_Å": 2.5, "without_that_electron_it_is_a": "doublet"}}, "attachment": {"adiabatic_electron_affinity": {"eV": {"ωB97M-V": -0.32, "PBE0-D3(BJ)": -0.38, "r²SCAN-D4": -0.34, "B2GP-PLYP-D3(BJ)": -0.55}, "agreement": "They agree on its sign, and span 0.23 eV (72% of ωB97M-V's).", "of_which_eV": {"zero-point": 0.14, "spin–orbit": -0.02}}, "anion's_vertical_detachment_energy": {"eV": {"ωB97M-V": 0.7, "PBE0-D3(BJ)": 0.63, "r²SCAN-D4": 0.63, "B2GP-PLYP-D3(BJ)": 0.43}, "agreement": "They agree on its sign, and span 0.27 eV (39% of ωB97M-V's).", "of_which_eV": {"spin–orbit": 0.01}}, "the_extra_electron's_orbital_in_the_relaxed_anion_in_ωB97M-V": {"percent_on": {"Ta 5d": 72, "Ta 6s": 10, "N 2p": 6}, "rms_radius_Å": 1.8, "without_that_electron_it_is_a": "singlet"}, "notes": ["At the neutral's structure, Ta(NtBu)(NMe2)3⁻ isn't bound in these calculations, so no vertical affinity is given.", "In ωB97M-V the anion lies above the neutral and a free electron, so it's at best metastable."]}, "breaking": {"a_threshold_is": "The least energy that an electron has to bring, for two parts at rest in their lowest forms. An ion can appear later than that, since no barrier or rate of breaking is calculated, and attachment happens only at the molecule's resonances, which aren't calculated either. A negative threshold means that the step gives out energy. To break a bond into neutrals or an ion pair, an electron usually has to excite the molecule first, which can take several eV more than the energy given. Only the breaks that are listed were calculated, and another, such as one within a ligand or the loss of H2 or HX, may need less.", "breaks": [{"parts": [{"species": "Ta(NMe2)3", "name": "tris(dimethylamido)tantalum", "spins": {"Ta(NMe2)3": "singlet", "Ta(NMe2)3⁺": "doublet", "Ta(NMe2)3⁻": "doublet"}, "in_ωB97M-V_eV": {"adiabatic ionisation energy": 4.99, "adiabatic electron affinity": -0.15}}, {"species": "NtBu", "name": "tert-butylnitrene", "spins": {"NtBu": "triplet", "NtBu⁺": "doublet", "NtBu⁻": "doublet"}, "in_ωB97M-V_eV": {"adiabatic ionisation energy, to NtBu⁺ (rearranged)": 6.0, "adiabatic electron affinity": 0.28}, "notes": ["NtBu⁺ has 1 stretched or broken C–C bond (2.60 Å) and 1 new C–N contact at a bonding distance (1.42 Å)."]}], "thresholds": [{"bond dissociation energy at 0 K": "Ta(NtBu)(NMe2)3 → Ta(NMe2)3 + NtBu", "eV": {"ωB97M-V": 6.14, "PBE0-D3(BJ)": 6.12, "r²SCAN-D4": 6.09, "B2GP-PLYP-D3(BJ)": 6.42}, "agreement": "They agree on its sign, and span 0.33 eV (5% of ωB97M-V's).", "of_which_eV": {"zero-point": -0.12, "spin–orbit": 0.03}}, {"dissociative ionisation": "e⁻ + Ta(NtBu)(NMe2)3 → Ta(NMe2)3⁺ + NtBu + 2 e⁻", "eV": {"ωB97M-V": 11.12, "PBE0-D3(BJ)": 10.93, "r²SCAN-D4": 10.83, "B2GP-PLYP-D3(BJ)": 11.3}, "agreement": "They agree on its sign, and span 0.47 eV (4% of ωB97M-V's).", "of_which_eV": {"zero-point": -0.06, "spin–orbit": 0.05}, "dissociation_energy_of_Ta(NtBu)(NMe2)3⁺_into_these_in_ωB97M-V_eV": 4.03}, {"dissociative ionisation": "e⁻ + Ta(NtBu)(NMe2)3 → Ta(NMe2)3 + NtBu⁺ (rearranged) + 2 e⁻", "eV": {"ωB97M-V": 12.14, "PBE0-D3(BJ)": 12.05, "r²SCAN-D4": 11.99, "B2GP-PLYP-D3(BJ)": 12.43}, "agreement": "They agree on its sign, and span 0.44 eV (4% of ωB97M-V's).", "of_which_eV": {"zero-point": -0.12, "spin–orbit": 0.03}, "dissociation_energy_of_Ta(NtBu)(NMe2)3⁺_into_these_in_ωB97M-V_eV": 5.04}, {"dissociative attachment": "e⁻ + Ta(NtBu)(NMe2)3 → Ta(NMe2)3⁻ + NtBu", "eV": {"ωB97M-V": 6.28, "PBE0-D3(BJ)": 6.17, "r²SCAN-D4": 6.11, "B2GP-PLYP-D3(BJ)": 6.85}, "agreement": "They agree on its sign, and span 0.74 eV (12% of ωB97M-V's).", "of_which_eV": {"zero-point": -0.23, "spin–orbit": 0.04}, "dissociation_energy_of_Ta(NtBu)(NMe2)3⁻_into_these_in_ωB97M-V_eV": 5.96}, {"dissociative attachment": "e⁻ + Ta(NtBu)(NMe2)3 → Ta(NMe2)3 + NtBu⁻", "eV": {"ωB97M-V": 5.86, "PBE0-D3(BJ)": 5.92, "r²SCAN-D4": 5.8, "B2GP-PLYP-D3(BJ)": 6.18}, "agreement": "They agree on its sign, and span 0.38 eV (6% of ωB97M-V's).", "of_which_eV": {"zero-point": -0.2, "spin–orbit": 0.03}, "dissociation_energy_of_Ta(NtBu)(NMe2)3⁻_into_these_in_ωB97M-V_eV": 5.54}, {"ion pair": "e⁻ + Ta(NtBu)(NMe2)3 → Ta(NMe2)3⁺ + NtBu⁻ + e⁻", "eV": {"ωB97M-V": 10.85, "PBE0-D3(BJ)": 10.73, "r²SCAN-D4": 10.55, "B2GP-PLYP-D3(BJ)": 11.06}, "agreement": "They agree on its sign, and span 0.51 eV (5% of ωB97M-V's).", "of_which_eV": {"zero-point": -0.14, "spin–orbit": 0.05}}]}, {"parts": [{"species": "Ta(NtBu)(NMe2)2", "name": "(tert-butylimido)bis(dimethylamido)tantalum", "spins": {"Ta(NtBu)(NMe2)2": "doublet", "Ta(NtBu)(NMe2)2⁺": "singlet", "Ta(NtBu)(NMe2)2⁻": "singlet"}, "in_ωB97M-V_eV": {"adiabatic ionisation energy": 5.95, "adiabatic electron affinity": 0.52}}, {"species": "NMe2", "name": "dimethylaminyl radical", "spins": {"NMe2": "doublet", "NMe2⁺": "singlet", "NMe2⁻": "singlet"}, "in_ωB97M-V_eV": {"adiabatic ionisation energy, to NMe2⁺ (rearranged)": 5.76, "adiabatic electron affinity": 0.47}, "notes": ["NMe2⁺ has 1 stretched or broken C–H bond (1.97 Å) and 1 new N–H contact at a bonding distance (1.02 Å).", "In the search's def2-SVP, the lowest form with the neutral's bonds is a triplet 3.2 eV higher, which may not be a minimum."]}], "thresholds": [{"bond dissociation energy at 0 K": "Ta(NtBu)(NMe2)3 → Ta(NtBu)(NMe2)2 + NMe2", "eV": {"ωB97M-V": 3.99, "PBE0-D3(BJ)": 3.87, "r²SCAN-D4": 3.75, "B2GP-PLYP-D3(BJ)": 4.12}, "agreement": "They agree on its sign, and span 0.37 eV (9% of ωB97M-V's).", "of_which_eV": {"zero-point": -0.14, "spin–orbit": 0.05}}, {"dissociative ionisation": "e⁻ + Ta(NtBu)(NMe2)3 → Ta(NtBu)(NMe2)2⁺ + NMe2 + 2 e⁻", "eV": {"ωB97M-V": 9.94, "PBE0-D3(BJ)": 9.7, "r²SCAN-D4": 9.58, "B2GP-PLYP-D3(BJ)": 9.79}, "agreement": "They agree on its sign, and span 0.36 eV (4% of ωB97M-V's).", "of_which_eV": {"zero-point": -0.07, "spin–orbit": 0.0}, "dissociation_energy_of_Ta(NtBu)(NMe2)3⁺_into_these_in_ωB97M-V_eV": 2.84}, {"dissociative ionisation": "e⁻ + Ta(NtBu)(NMe2)3 → Ta(NtBu)(NMe2)2 + NMe2⁺ (rearranged) + 2 e⁻", "eV": {"ωB97M-V": 9.75, "PBE0-D3(BJ)": 9.76, "r²SCAN-D4": 9.74, "B2GP-PLYP-D3(BJ)": 9.85}, "agreement": "They agree on its sign, and span 0.11 eV (1% of ωB97M-V's).", "of_which_eV": {"zero-point": 0.01, "spin–orbit": 0.05}, "dissociation_energy_of_Ta(NtBu)(NMe2)3⁺_into_these_in_ωB97M-V_eV": 2.65}, {"dissociative attachment": "e⁻ + Ta(NtBu)(NMe2)3 → Ta(NtBu)(NMe2)2⁻ + NMe2", "eV": {"ωB97M-V": 3.47, "PBE0-D3(BJ)": 3.44, "r²SCAN-D4": 3.32, "B2GP-PLYP-D3(BJ)": 3.58}, "agreement": "They agree on its sign, and span 0.26 eV (7% of ωB97M-V's).", "of_which_eV": {"zero-point": -0.22, "spin–orbit": 0.04}, "dissociation_energy_of_Ta(NtBu)(NMe2)3⁻_into_these_in_ωB97M-V_eV": 3.15}, {"dissociative attachment": "e⁻ + Ta(NtBu)(NMe2)3 → Ta(NtBu)(NMe2)2 + NMe2⁻", "eV": {"ωB97M-V": 3.52, "PBE0-D3(BJ)": 3.47, "r²SCAN-D4": 3.35, "B2GP-PLYP-D3(BJ)": 3.65}, "agreement": "They agree on its sign, and span 0.30 eV (9% of ωB97M-V's).", "of_which_eV": {"zero-point": -0.22, "spin–orbit": 0.05}, "dissociation_energy_of_Ta(NtBu)(NMe2)3⁻_into_these_in_ωB97M-V_eV": 3.2}, {"ion pair": "e⁻ + Ta(NtBu)(NMe2)3 → Ta(NtBu)(NMe2)2⁻ + NMe2⁺ (rearranged) + e⁻", "eV": {"ωB97M-V": 9.23, "PBE0-D3(BJ)": 9.33, "r²SCAN-D4": 9.31, "B2GP-PLYP-D3(BJ)": 9.31}, "agreement": "They agree on its sign, and span 0.10 eV (1% of ωB97M-V's).", "of_which_eV": {"zero-point": -0.07, "spin–orbit": 0.04}}]}], "notes": ["In ωB97M-V the lowest dissociative ionisation here is e⁻ + Ta(NtBu)(NMe2)3 → Ta(NtBu)(NMe2)2 + NMe2⁺ (rearranged) + 2 e⁻, at 9.75 eV. Another is lower in PBE0-D3(BJ), r²SCAN-D4 and B2GP-PLYP-D3(BJ).", "Of the thresholds given, the lowest whose ion keeps its own bonds is e⁻ + Ta(NtBu)(NMe2)3 → Ta(NtBu)(NMe2)2⁺ + NMe2 + 2 e⁻, at 9.94 eV.", "In ωB97M-V the lowest dissociative attachment here is e⁻ + Ta(NtBu)(NMe2)3 → Ta(NtBu)(NMe2)2⁻ + NMe2, at 3.47 eV. It's the lowest in the other methods too."]}, "structures": [{"species": "Ta(NtBu)(NMe2)3", "spin": "singlet", "in_ωB97X-D3(BJ)": {"parts": [{"part": "Ta", "count": 1, "Hirshfeld_charge_e": 0.67}, {"part": "NtBu", "count": 1, "distances_Å": {"Ta–N": 1.771}, "Hirshfeld_charge_e": -0.29}, {"part": "NMe2", "count": 3, "distances_Å": {"Ta–N": 2.004}, "Hirshfeld_charge_e": -0.13}], "angles_degrees": {"N–Ta–N": [109, 110]}, "zero_point_energy_eV": 10.183, "atoms_Å": "Ta 0.000 0.000 0.000; C -1.599 -1.739 -3.214; C -1.462 -2.246 -1.770; C -2.854 -2.524 -1.182; C -0.622 -3.532 -1.747; N -0.807 -1.239 -0.975; H -2.185 -0.808 -3.237; H -2.103 -2.485 -3.850; H -0.605 -1.533 -3.641; H -3.384 -3.296 -1.765; H -3.462 -1.605 -1.190; H -2.766 -2.872 -0.141; H -0.515 -3.899 -0.714; H -1.093 -4.325 -2.351; H 0.384 -3.337 -2.151; C 2.390 -1.980 0.361; N 1.841 -0.644 0.461; C 2.828 0.333 0.882; H 2.782 -2.330 1.336; H 1.616 -2.685 0.030; H 3.227 -2.021 -0.365; H 2.399 1.350 0.906; H 3.689 0.369 0.187; H 3.220 0.115 1.894; C 0.332 2.940 -0.365; N 0.105 1.692 -1.069; C -0.096 1.885 -2.490; H 0.437 2.773 0.721; H -0.513 3.644 -0.497; H 1.253 3.449 -0.712; H -0.275 0.921 -2.983; H -0.966 2.542 -2.691; H 0.788 2.356 -2.963; C -2.424 -0.112 1.969; N -1.068 0.299 1.669; C -0.418 0.939 2.797; H -2.875 -0.601 1.096; H -2.453 -0.826 2.817; H -3.056 0.754 2.246; H 0.627 1.202 2.560; H -0.934 1.872 3.097; H -0.385 0.273 3.682"}}, {"species": "Ta(NtBu)(NMe2)3⁺", "spin": "doublet", "⟨S²⟩_in_ωB97M-V": 0.78, "starts_relaxed": {"by the learned potential": 40, "by DFT": 3}, "in_ωB97X-D3(BJ)": {"parts": [{"part": "Ta", "count": 1, "Hirshfeld_charge_e": 0.74, "Hirshfeld_spin": -0.06}, {"part": "NtBu", "count": 1, "distances_Å": {"Ta–N": 1.871}, "Hirshfeld_charge_e": 0.03, "Hirshfeld_spin": 0.74}, {"part": "NMe2", "count": 1, "distances_Å": {"Ta–N": 1.963}, "Hirshfeld_charge_e": 0.04, "Hirshfeld_spin": 0.06}, {"part": "NMe2", "count": 1, "distances_Å": {"Ta–N": 1.975}, "Hirshfeld_charge_e": 0.12, "Hirshfeld_spin": 0.26}, {"part": "NMe2", "count": 1, "distances_Å": {"Ta–N": 1.932}, "Hirshfeld_charge_e": 0.08, "Hirshfeld_spin": -0.01}], "angles_degrees": {"N–Ta–N": [101, 108, 109, 110, 113, 115]}, "zero_point_energy_eV": 10.183, "atoms_Å": "Ta 0.000 0.000 0.000; C -2.236 -1.369 -2.955; C -1.645 -2.204 -1.793; C -2.765 -2.948 -1.050; C -0.584 -3.178 -2.325; N -1.045 -1.249 -0.920; H -2.989 -0.658 -2.582; H -2.720 -2.051 -3.670; H -1.445 -0.813 -3.479; H -3.265 -3.658 -1.727; H -3.516 -2.239 -0.671; H -2.355 -3.515 -0.200; H -0.101 -3.717 -1.496; H -1.048 -3.921 -2.991; H 0.188 -2.640 -2.896; C 2.498 -1.495 -0.606; N 1.730 -0.820 0.437; C 2.360 -0.907 1.751; H 2.669 -2.552 -0.339; H 1.953 -1.483 -1.563; H 3.476 -1.008 -0.757; H 1.746 -0.410 2.515; H 3.355 -0.431 1.739; H 2.486 -1.962 2.050; C -0.731 2.664 -1.266; N 0.088 1.458 -1.329; C 1.009 1.448 -2.458; H -1.406 2.631 -0.399; H -1.344 2.754 -2.178; H -0.094 3.563 -1.190; H 1.609 0.527 -2.470; H 0.449 1.508 -3.407; H 1.698 2.308 -2.407; C -2.254 0.258 2.183; N -0.976 0.573 1.566; C -0.201 1.622 2.228; H -2.753 -0.536 1.613; H -2.111 -0.086 3.221; H -2.908 1.147 2.201; H 0.745 1.815 1.678; H -0.755 2.575 2.255; H 0.077 1.337 3.256"}}, {"species": "Ta(NtBu)(NMe2)3⁻", "spin": "doublet", "⟨S²⟩_in_ωB97M-V": 0.75, "starts_relaxed": {"by the learned potential": 40, "by DFT": 3}, "in_ωB97X-D3(BJ)": {"parts": [{"part": "Ta", "count": 1, "Hirshfeld_charge_e": 0.55, "Hirshfeld_spin": 0.76}, {"part": "NtBu", "count": 1, "distances_Å": {"Ta–N": 1.825}, "Hirshfeld_charge_e": -0.55, "Hirshfeld_spin": 0.02}, {"part": "NMe2", "count": 2, "distances_Å": {"Ta–N": 2.09}, "Hirshfeld_charge_e": -0.37, "Hirshfeld_spin": 0.1}, {"part": "NMe2", "count": 1, "distances_Å": {"Ta–N": 2.046}, "Hirshfeld_charge_e": -0.3, "Hirshfeld_spin": 0.04}], "angles_degrees": {"N–Ta–N": [89, 105, 108, 109, 124]}, "zero_point_energy_eV": 10.043, "atoms_Å": "Ta 0.000 0.000 0.000; C -0.879 1.594 3.432; C -1.648 1.775 2.108; C -1.483 3.230 1.624; C -3.144 1.491 2.352; N -1.144 0.879 1.117; H -0.979 0.553 3.779; H 0.193 1.790 3.266; H -1.246 2.271 4.226; H -0.416 3.442 1.448; H -2.011 3.361 0.666; H -1.877 3.962 2.355; H -3.578 2.170 3.109; H -3.701 1.607 1.408; H -3.274 0.451 2.695; C -0.005 1.908 -2.424; N 0.800 1.379 -1.351; C 1.850 2.310 -1.011; H 0.588 2.076 -3.353; H -0.476 2.886 -2.166; H -0.821 1.209 -2.672; H 1.449 3.318 -0.755; H 2.419 1.953 -0.140; H 2.572 2.466 -1.848; C -0.217 -2.596 -1.520; N -0.894 -1.751 -0.568; C -2.241 -2.186 -0.301; H -0.139 -3.648 -1.165; H 0.812 -2.238 -1.695; H -0.731 -2.625 -2.508; H -2.269 -3.220 0.111; H -2.714 -1.512 0.427; H -2.871 -2.193 -1.220; C 2.255 -1.050 1.835; N 1.947 -0.540 0.522; C 3.100 -0.618 -0.343; H 2.587 -2.115 1.812; H 1.366 -0.994 2.485; H 3.071 -0.477 2.334; H 3.464 -1.666 -0.456; H 2.852 -0.235 -1.345; H 3.967 -0.029 0.039"}}], "notes_on_the_results": {"doubts": ["In the reference determinant of B2GP-PLYP-D3(BJ), Ta(NMe2)3⁻ is a mixture of spins (⟨S²⟩ is 1.46, against 0.75 for a pure doublet), which makes B2GP-PLYP-D3(BJ) less sure.", "In B2GP-PLYP-D3(BJ), Ta(NMe2)3⁻ slid away from the electronic state that it started in."]}, "run_times": ["ωB97X-D3(BJ) relaxations of a neutral species, with its vibrations, and its single points in four functionals and with spin–orbit coupling, and its ions at that structure, its Hartree–Fock orbitals and its dipole in small fields, in PySCF (42 atoms): 3,252 s on 32 vCPUs (Intel Xeon).", "search over the ions' shapes, conformers and spins, with the learned potential OrbMol-v2, 5 runs (9 to 42 atoms): 78 to 654 s each on 4 vCPUs (AMD EPYC).", "ωB97X-D3(BJ) relaxations of a cation, with its vibrations, and its single points in four functionals and with spin–orbit coupling, in PySCF (42 atoms): 8,404 s on 32 vCPUs (AMD EPYC).", "ωB97X-D3(BJ) relaxations of an anion, with its vibrations, and its single points in four functionals and with spin–orbit coupling, in PySCF (42 atoms): 5,716 s on 32 vCPUs (AMD EPYC).", "ωB97X-D3(BJ) relaxations of a neutral species, with its vibrations, and its single points in four functionals and with spin–orbit coupling, and its ions at that structure, its Hartree–Fock orbitals and its dipole in small fields, in PySCF, 2 runs (28 to 33 atoms): 3,429 to 5,278 s each on 16 vCPUs (AMD EPYC).", "ωB97X-D3(BJ) relaxations of a cation, with its vibrations, and its single points in four functionals and with spin–orbit coupling, in PySCF, 2 runs (28 to 33 atoms): 2,275 to 2,882 s each on 16 vCPUs (AMD EPYC).", "ωB97X-D3(BJ) relaxations of an anion, with its vibrations, and its single points in four functionals and with spin–orbit coupling, in PySCF, 2 runs (28 to 33 atoms): 4,640 to 5,453 s each on 16 vCPUs (AMD EPYC).", "search over shapes, conformers and spins, with the learned potential OrbMol-v2 (14 atoms): 24 s on 4 vCPUs (AMD EPYC).", "ωB97X-D3(BJ) relaxations of a neutral species, with its vibrations, and its single points in four functionals and with spin–orbit coupling, and its ions at that structure, its Hartree–Fock orbitals and its dipole in small fields, in PySCF, 2 runs (9 to 14 atoms): 333 to 732 s each on 4 vCPUs (AMD EPYC).", "ωB97X-D3(BJ) relaxations of a cation, with its vibrations, and its single points in four functionals and with spin–orbit coupling, in PySCF, 2 runs (9 to 14 atoms): 185 to 588 s each on 4 vCPUs (AMD EPYC, Intel Xeon).", "ωB97X-D3(BJ) relaxations of an anion, with its vibrations, and its single points in four functionals and with spin–orbit coupling, in PySCF, 2 runs (9 to 14 atoms): 236 to 656 s each on 4 vCPUs (AMD EPYC)."]}